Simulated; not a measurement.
{"formula": "SrAlSi2", "space_group": "Pnma", "property": "Bader charges", "method": {"name": "r²SCAN, with Bader's analysis of the density", "program": "our DFT code", "known_error": "In our tests on over 100 crystals, our DFT code's and VASP's mean charges of an element differed by 0.01 e in the median, and by about 0.3 e at most, in perchlorates, where our DFT code's match a calculation with all the electrons."}, "notes": ["Sites are numbered by element in the order of the structure's list, and are given only where an element's atoms differ by 0.05 e or more.", "A Bader charge is not an oxidation state: in a salt it's usually smaller, and in an alloy it also counts how the atoms share the space.", "Our own script averages the atoms' charges, and gives any maximum of the density on a bond between two like atoms of a non-metal or metalloid to those atoms.", "Electrons between the atoms, as in an electride, count as an atom's unless the density has a maximum there."], "caution": "The crystal's structure or ground state is in some doubt; see the notes after the results.", "values": {"mean_charges_e": {"Sr": 1.37, "Al": 1.69, "Si": -1.53}, "charges_of_unlike_sites_e": {"Si1": -0.65, "Si2": -1.44, "Si3": -1.56, "Si4": -2.47}, "mean_basin_volumes_Å3": {"Sr": 19.5, "Al": 8.9, "Si": 29.6}}, "structure": {"cell": {"a": 14.635, "b": 4.111, "c": 11.643}, "sites": [["Sr", "4c", 0.0717, 0.25, 0.2497], ["Sr", "4c", 0.2915, 0.25, 0.4654], ["Al", "4c", 0.0518, 0.25, 0.5652], ["Al", "4c", 0.3296, 0.25, 0.1749], ["Si", "4c", 0.0391, 0.25, 0.9736], ["Si", "4c", 0.0959, 0.25, 0.78], ["Si", "4c", 0.2578, 0.25, 0.74], ["Si", "4c", 0.3815, 0.25, 0.9719]], "relaxed_in": "r²SCAN", "starting_structure": "a calculated one from the Alexandria database"}, "ground_state": {"method": "r²SCAN", "program": "our DFT code", "energy_above_hull_meV_per_atom": 89, "magnetic_order": "none"}, "notes_on_the_results": {"notes": ["The remaining notes are on the crystal's structure and ground state.", "Another structure of this formula, one from Alexandria in space group P-3m1, lies 76 meV per atom below the crystal."]}, "run_times": {"this_property": ["Our DFT code, r²SCAN single point with Bader charges (32 atoms, 144 k-points): 33 s on 16 vCPUs (Intel Xeon)."]}}